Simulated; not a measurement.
{"step": "chd* → cyclo[CH2CHCHCHCHCH]* + H*", "abbreviations": {"chd": "1,3-cyclohexadiene, C6H8"}, "face": "C54-TiSi₂(111)", "about": "Part of a network of reactions for the thermal atomic layer deposition of TiSi2 on itself. The slab was cut from the crystal at rev-vdW-DF2's lattice (a = 4.805, b = 8.267, c = 8.541 Å), and is 6.9 Å thick, with its lowest 42% of atoms held and Si outermost. In rev-vdW-DF2 it had the lowest surface energy of 26 endings of 9 low-index faces that aren't polar, each in its smallest cell, at chemical potentials midway between those of the film's equilibria with its two neighbouring solids. In rev-vdW-DF2's tests of this slab with Cl, CO and an adatom, a finer k-mesh than the energies' moved an energy of adsorption by up to 0.01 eV (1.1%), a wider cell (where the site was the same) by 0.006 eV (0.5%), and more held layers by 0.04 eV (3.5%), where the percentages are of those energies' mean size. The film is taken to be this form of the crystal, though it may grow in another, or be amorphous.", "method": "Plane-wave PAW DFT in our DFT code. rev-vdW-DF2 made the structures and vibrations, from starts that learned potentials proposed, and r²SCAN+rVV10, optB88-vdW and RPBE are single points on those structures. optB88-vdW is close kin to rev-vdW-DF2, so their agreement shows little, and RPBE has no dispersion, so it binds large fragments too weakly. A star marks what is adsorbed. Each fragment is alone in its cell on a clean face, where a film that grows is crowded and rough. Energies are electronic, with no zero-point energy unless they say so. The slab is Ti24Si48, with its lowest 30 atoms held, in a cell of 1.36 nm² by 25 Å, with a dipole correction. Its k-mesh is 2×2 shifted for structures and 3×3 for energies, which are extrapolated from a Gaussian smearing of 0.2 eV. Each energy had a search for lower electronic states. rev-vdW-DF2's also tested for a magnet, and the other methods have spin only where it found one. Wavenumbers are with the slab held still, so by the reduced mass the stretch of a bond to one of its atoms is too low, by up to about half where that atom is much the lighter. Reactants and products are each at their lowest found, and apart, from runs that aren't among those timed here. Free molecules and solids were relaxed in rev-vdW-DF2 too, in cells and meshes of their own, and each method has one cutoff for them and the slab. Atoms count as bonded within 1.22 times the sum of their covalent radii plus 0.1 Å, and hollows of different stacking aren't told apart.", "search": "The learned potential PET-MAD began 18 scans and 40 guesses with the bonds half made, and refined the lowest, which it also tried at 24 other places. Another learned potential climbed from 32 copies of the lowest tops. DFT tried 4 of the lowest paths, and a lower one may exist. Moves between sites and conformers are taken to be faster than the step. One calculator jumped between all these structures, which is the likely cause of any warning on its trajectory's energy.", "known_errors": ["Against 15 barriers of small molecules on Ru, Rh, Ir and NiAl, derived from measurements (three are those of functionals that match molecular beams, one of them RPBE), the mean absolute error was 0.41 eV (46% of the mean size) in rev-vdW-DF2, 0.50 (55%) in r²SCAN+rVV10, 0.35 (39%) in optB88-vdW and 0.16 (18%) in RPBE. On average rev-vdW-DF2 put the 7 from the gas 0.56 eV (77%) too low, the 5 splittings on the surface 0.29 eV (31%) too low and the 3 recombinations 0.28 eV (22%) too high. In rev-vdW-DF2, 29 differences between them of over 0.2 eV (0.87 on average) were 58% off, and 86% had the right sign. So rev-vdW-DF2 missed our pass mark (0.2 eV and 25%, with differences under 50% off and 85% right in sign). RPBE met it. Trends between faces are barely tested. No measured case had a halogen, a precursor or a large ligand, or was on Mo or a silicide.", "A random 162 steps were searched again on PET-MAD alone, about three times as hard and from another seed. In rev-vdW-DF2 its top was over 0.1 eV lower (about 14% of a typical barrier) in 24, and that much higher in 11. Only 10 of the lower ones were converged saddles that lead to the products, and those were at most 0.5 eV lower.", "As a test of the program alone, VASP made r²SCAN+rVV10 single points on the same structures for 1099 steps of smaller fragments without spin. Its barriers differed from our DFT code's by a mean 0.004 eV (0.6% of their mean size), and by at most 0.03."], "outcome": "The top is a saddle that was converged on DFT's forces, with a negative curvature along its mode. DFT relaxations from its two sides gave the structures before and after it. Those could stop at 0.05 eV/Å, so either may be a shelf and no true minimum.", "top_above_the_reactants_eV": {"rev-vdW-DF2": 0.74, "r²SCAN+rVV10": 0.77, "optB88-vdW": 0.79, "RPBE": 0.73, "range": "0.06 eV, 8% of their mean size (0.05 eV without RPBE)"}, "top_above_the_free_molecule_eV": {"rev-vdW-DF2": -0.12, "r²SCAN+rVV10": -0.14, "optB88-vdW": -0.1, "RPBE": 1.05, "range": "1.19 eV, 338% of their mean size (0.04 eV without RPBE)", "signs": "differ, but only by RPBE's"}, "reaction_energy_eV": {"rev-vdW-DF2": 0.21, "r²SCAN+rVV10": 0.22, "optB88-vdW": 0.2, "RPBE": 0.17, "range": "0.05 eV, 25% of their mean size (0.02 eV without RPBE)", "signs": "agree"}, "rates": {"about": "By transition-state theory, at kT/h over the highest in free energy of the top and the two sides, with no tunnelling, diffusion or count of equivalent paths. Where two fragments meet, a constant is per site, and is to be multiplied by both coverages. The adsorbate's atoms vibrate harmonically on a rigid slab, with imaginary modes and those under 50 cm⁻¹ raised to that, which understates the entropy of what is loosely bound.", "°C": [200, 300, 400], "forward": {"rev-vdW-DF2_zero_point_change_to_the_top_eV": -0.17, "rev-vdW-DF2_prefactor_over_the_top_at_300_°C_per_s": "2.5e+13", "log10_rate_constant_per_s": {"rev-vdW-DF2": [7.3, 8.4, 9.2], "r²SCAN+rVV10": [6.9, 8.1, 9.0], "optB88-vdW": [6.7, 8.0, 8.9], "RPBE": [7.3, 8.5, 9.3], "range": [0.6, 0.5, 0.4], "range_without_RPBE": [0.6, 0.4, 0.3]}}, "backward": {"rev-vdW-DF2_zero_point_change_to_the_top_eV": -0.04, "rev-vdW-DF2_prefactor_over_the_top_at_300_°C_per_s": "3.2e+12", "log10_rate_constant_per_s": {"rev-vdW-DF2": [7.2, 8.2, 8.9], "r²SCAN+rVV10": [7.0, 8.0, 8.7], "optB88-vdW": [6.6, 7.7, 8.4], "RPBE": [6.9, 7.9, 8.6], "range": [0.6, 0.5, 0.5], "range_without_RPBE": [0.6, 0.5, 0.5]}}, "from_the_gas": {"about": "Of an ideal gas that is trapped at every collision, and then either leaves or takes this step, on 15 sites a nm².", "collisions_per_site_and_s_at_10_Pa": [9000.0, 8200.0, 7600.0], "log10_chance_per_collision": {"rev-vdW-DF2": [-2.6, -2.9, -3.1], "r²SCAN+rVV10": [-2.4, -2.7, -2.9], "optB88-vdW": [-2.9, -3.2, -3.3], "RPBE": [-15.1, -13.2, -11.9], "range": [12.7, 10.5, 9.0], "range_without_RPBE": [0.5, 0.5, 0.4]}}}, "in_rev-vdW-DF2": {"apart": {"chd*": "C to 1 Si (×2)", "cyclo[CH2CHCHCHCHCH]*": "C to 1 Si", "H*": "H to 1 Si and 1 Ti"}, "along_the_path": {"before": {"eV_against_the_top_on_the_structures_mesh": -0.41, "parting_C7–H8_Å": 1.12, "bonded": "no bond to the slab"}, "top": {"eV_against_the_top_on_the_structures_mesh": 0.0, "parting_C7–H8_Å": 1.54, "bonded": "H to 1 Si and 1 Ti; C to 1 Si"}, "after": {"eV_against_the_top_on_the_structures_mesh": -0.33, "parting_C7–H8_Å": 2.63, "bonded": "H to 1 Si and 1 Ti; C to 1 Si"}}, "at_the_top": {"bonds_to_the_slab_Å": {"H8–Si(s)": [1.83], "H8–Ti(s)": [1.87], "C13–Si(s)": [2.0]}, "own_bonds_Å": {"C1–C3": 1.37, "C3–C5": 1.42, "C5–C7": 1.42, "C7–C10": 1.51, "C1–C13": 1.46, "C10–C13": 1.53}, "bader_charge_e": -0.77, "bader_charges_e": {"C1": -0.05, "C3": -0.02, "C5": -0.08, "C7": -0.09, "C10": 0.06, "C13": -0.49}, "work_function_eV": {"clean": 4.68, "with_it": 4.23}, "d_band_centre_of_the_bonded_atoms_when_clean_eV": 1.13, "largest_move_of_a_slab_atom_Å": 0.44, "wavenumbers_cm-1": "850i 64 85 118 152 214 264 352 412 529 547 580 681 711 831 849 854 923 924 966 985 1002 1067 1076 1129 1138 1173 1242 1306 1344 1376 1413 1442 1483 1520 2870 2948 2995 2996 3074 3082 3095", "structure_Å": "C1 0.00 0.00 2.58; H2 -1.01 -0.34 2.83; C3 0.30 1.34 2.53; H4 -0.45 2.09 2.77; C5 1.59 1.77 2.12; H6 1.79 2.84 2.09; C7 2.68 0.87 1.97; H8 3.29 0.51 0.60; H9 3.67 1.29 2.20; C10 2.44 -0.54 2.47; H11 3.16 -1.25 2.04; H12 2.59 -0.55 3.57; C13 1.01 -0.96 2.14; H14 0.79 -2.00 2.41; Ti(s) 2.25 1.15 -0.81; Si(s) 4.22 -0.35 -0.72; Si(s) 0.76 -0.85 0.16"}}, "notes": ["In RPBE the reactant lies above the free molecule at this structure, so that method's rates here mean little.", "No barrier was sought between the gas and its adsorbed state."], "run_times": ["a search for a fragment's poses with the learned potential PET-MAD (86 atoms): 760 s on 16 vCPUs (AMD EPYC).", "a search for a step's saddles with the learned potential PET-MAD (86 atoms): 1,186 s on 16 vCPUs (AMD EPYC).", "rev-vdW-DF2 search for a saddle and its ends in our DFT code, with the learned potential PET-MAD choosing the steps, 2 runs (86 atoms): 501 to 1,041 s each on 16 vCPUs (AMD EPYC, Intel Xeon).", "rev-vdW-DF2 relaxation of a slab in our DFT code (72 atoms): 25 s on 16 vCPUs (AMD EPYC).", "rev-vdW-DF2 single point on a slab in our DFT code, with a search for lower electronic states, 3 runs (72 to 86 atoms): 14 to 342 s each on 16 vCPUs (AMD EPYC).", "r²SCAN+rVV10 single point on a slab in our DFT code, with a search for lower electronic states, 2 runs (72 to 86 atoms): 85 to 259 s each on 16 vCPUs (AMD EPYC).", "optB88-vdW single point on a slab in our DFT code, with a search for lower electronic states, 2 runs (72 to 86 atoms): 27 to 75 s each on 16 vCPUs (AMD EPYC).", "RPBE single point on a slab in our DFT code, with a search for lower electronic states, 2 runs (72 to 86 atoms): 19 to 40 s each on 16 vCPUs (AMD EPYC).", "searches for saddles and their ends with a learned potential, and not DFT (86 atoms): 28 s on one shared H100.", "rev-vdW-DF2 force constants of an adsorbate by finite differences in our DFT code, 3 runs (86 atoms): 457 to 569 s each on 16 vCPUs (AMD EPYC, Intel Xeon)."]}